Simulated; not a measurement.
{"fragment": "NH", "formula": "HN", "covered_by": "N*, 12 in the cell, or 9.7 a nm²", "face": "tetragonal MoSi₂(112)", "about": "Part of a network of reactions for the thermal atomic layer deposition of MoSi2 on itself. The slab was cut from the crystal at rev-vdW-DF2's lattice (a = 3.215, c = 7.867 Å), and is 8.3 Å thick, with its lowest 57% of atoms held and Si outermost. In rev-vdW-DF2 it had the lowest surface energy of 19 endings of 9 low-index faces that aren't polar, each in its smallest cell, at chemical potentials midway between those of the film's equilibria with its two neighbouring solids. In rev-vdW-DF2's tests of this slab with Cl, CO and an adatom, a finer k-mesh than the energies' moved an energy of adsorption by up to 0.02 eV (1.8%), a wider cell (where the site was the same) by 0.03 eV (2.3%), and more held layers by 0.09 eV (7.4%), where the percentages are of those energies' mean size. Its outer atoms shift off their symmetric places, in patterns that lie within 0.02 eV a cell of one another. The film is taken to be this form of the crystal, though it may grow in another, or be amorphous.", "method": "Plane-wave PAW DFT in our DFT code. rev-vdW-DF2 made the structures and vibrations, from starts that learned potentials proposed, and r²SCAN+rVV10, optB88-vdW and RPBE are single points on those structures. optB88-vdW is close kin to rev-vdW-DF2, so their agreement shows little. RPBE has no dispersion, so it binds large fragments too weakly, to the slab and to each other. A star marks what is adsorbed. Energies are electronic, with no zero-point energy unless they say so. PET-MAD ran with D3 dispersion. The slab is Mo24Si60, with its lowest 48 atoms held, in a cell of 1.24 nm² by 25 Å, with a dipole correction. Its k-mesh is 2×2 shifted for structures and 3×3 for energies, which are extrapolated from a Gaussian smearing of 0.2 eV. Each energy had a search for lower electronic states. rev-vdW-DF2's also tested for a magnet, and the other methods have spin only where it found one. In a bond or a structure the slab's atoms are marked (s) and the layer's (l), and z is from the slab's highest atom under the layer alone. Atoms count as bonded within 1.22 times the sum of their covalent radii plus 0.1 Å, and hollows of different stacking aren't told apart. Wavenumbers are with the slab held still, so by the reduced mass the stretch of a bond to one of its atoms is too low, by up to about half where that atom is much the lighter. The layer is held still too, so the stretch of a heavy atom's bond to one of its light atoms can be several times too low. The layer's copies are spectators, and whatever the equation names is added to them. Every structure has that same count, which stay whole on the slab but are arranged anew, and its energy is taken against the layer alone, as its own search arranged it, which needn't be the lowest way. What is added can squeeze the spectators into the rest of a small cell, which can cost more than on a wide face at this coverage. Only a metal atom that is added, bare or in a complex, may bond to spectators, and not if one of its ligands is their like. Any other bond to one counts as another species, and so as another step. Whether such a layer would form, or last at a process's temperature, isn't tested here.", "the_layer_alone_in_rev-vdW-DF2": {"copies_by_their_bonds": {"N to 1 Mo and 2 Si": 8, "N to 3 Si": 2, "N to 1 Mo and 3 Si": 1, "N to 2 Mo and 2 Si": 1}, "it_rebuilds_the_face": "It moves atoms of the slab by up to about 1.6 Å."}, "known_errors": ["Against 9 binding energies of H, O and small molecules on Ru, Rh and Ir, derived from measurements, the mean absolute error was 0.33 eV (29% of the mean size) in rev-vdW-DF2, 0.49 (43%) in r²SCAN+rVV10, 0.33 (29%) in optB88-vdW and 0.29 (25%) in RPBE. In rev-vdW-DF2, all of them were too strong. RPBE's error is mostly that of NH₃ and two alkanes, which it binds too weakly or not at all. In rev-vdW-DF2, 7 differences between them of over 0.2 eV (0.61 on average) were 25% off, and 100% had the right sign. So rev-vdW-DF2 missed our pass mark (0.2 eV and 25%, with differences under 50% off and 85% right in sign). Trends between faces are barely tested. No measured case had a halogen, a precursor or a large ligand, or was on Mo or a compound.", "That check is of clean faces. Among spectators only two values were checked, water's binding among O on Ru and CO's barrier to burning among O on Rh (with 0.44 of a layer, against the measured 0.5), and the mean absolute error was 0.18 eV (20% of the mean size) in rev-vdW-DF2, 0.33 (37%) in r²SCAN+rVV10, 0.18 (21%) in optB88-vdW and 0.27 (30%) in RPBE. These are too few for a pass.", "A lower arrangement may exist. A fragment that is no step's reactant has seldom had such a start.", "Of 161 random states and tops on covered faces, a search twice as long from another seed found one lower by over 0.1 eV for 29 (18%), by 1.12 eV at most, and only a higher one for 25. It found one for 1 of the 2 that had none.", "In 14 random cases with no spin in the narrower cells, VASP's r²SCAN+rVV10 gave the saddles' heights over their two ends within 0.008 eV of this program's on average (1.0% of their mean size), and 0.04 eV at worst."], "search": "The learned potential PET-MAD relaxed 68 starts, and then 48 changes to the lowest. Some were set aside, as it bonded to a spectator (9 starts); two spectators came within bonding distance (5 starts); one of the slab's atoms left its site (2 starts). Another learned potential relaxed the lowest again. DFT relaxed 3 of the proposed structures.", "reaction": "NH3(g) → NH* + H2(g)", "its_energy_eV": {"covered": {"rev-vdW-DF2": -1.24, "r²SCAN+rVV10": -1.31, "optB88-vdW": -1.41, "RPBE": -0.67, "range": "0.74 eV, 64% of their mean size (0.17 eV without RPBE)", "signs": "agree"}, "clean": {"rev-vdW-DF2": -0.6, "r²SCAN+rVV10": -0.6, "optB88-vdW": -0.67, "RPBE": -0.12}}, "rise_from_the_clean_face_eV": {"rev-vdW-DF2": -0.64, "r²SCAN+rVV10": -0.71, "optB88-vdW": -0.74, "RPBE": -0.55, "range": "0.19 eV, 29% of their mean size (0.10 eV without RPBE)", "signs": "agree"}, "in_rev-vdW-DF2": {"bonded": "N to 2 Si", "bonded_on_the_clean_face": "N to 1 Mo and 2 Si", "bonds_to_the_slab_Å": {"N1–Si(s)": [1.75, 1.75]}, "own_bonds_Å": {"N1–H2": 1.01}, "bader_charge_e": -1.48, "bader_charges_e": {"N1": -1.88, "H2": 0.4}, "work_function_eV": {"the_layer_alone": 5.07, "with_it": 4.87}, "wavenumbers_cm-1": "263 398 597 726 1023 3522", "to_the_nearest_spectators_Å": ["N1–N(l) 2.40", "N1–N(l) 2.83", "N1–N(l) 2.99"], "structure_Å": "N1 0.00 0.00 1.34; H2 0.02 0.15 2.34; Si(s) -1.30 0.05 0.16; Si(s) 1.24 -0.57 0.24; N(l) 0.03 -0.22 -1.05; N(l) -1.99 -1.56 0.05; N(l) 2.64 0.31 -0.04"}, "notes_on_the_results": {"doubts": ["NH*, with the layer, moves an atom of the slab by about 1.77 Å, so it doesn't simply lie on the face as that was cut."]}, "run_times": ["a search for a fragment's layers with the learned potential PET-MAD (102 atoms): 1,936 s on 16 vCPUs (AMD EPYC).", "anneals by molecular dynamics, and relaxations with a learned potential, and not DFT (96 atoms): 38 s on one shared H100.", "relaxations with a learned potential, and not DFT, 2 runs (96 to 98 atoms): 1 to 2 s each on one shared H100.", "rev-vdW-DF2 relaxation of a slab in our DFT code, 8 runs (96 to 98 atoms): 94 to 244 s each on 16 vCPUs (AMD EPYC, Intel Xeon).", "rev-vdW-DF2 single point on a slab in our DFT code, with a search for lower electronic states, 4 runs (96 to 98 atoms): 29 to 261 s each on 16 vCPUs (AMD EPYC).", "a search for a fragment's poses with the learned potential PET-MAD (86 atoms): 92 s on 16 vCPUs (AMD EPYC).", "a search for a fragment's poses among spectators with the learned potential PET-MAD (98 atoms): 354 s on 16 vCPUs (AMD EPYC).", "r²SCAN+rVV10 single point on a slab in our DFT code, with a search for lower electronic states, 2 runs (96 to 98 atoms): 255 to 306 s each on 16 vCPUs (Intel Xeon).", "optB88-vdW single point on a slab in our DFT code, with a search for lower electronic states, 2 runs (96 to 98 atoms): 51 to 136 s each on 16 vCPUs (AMD EPYC, Intel Xeon).", "RPBE single point on a slab in our DFT code, with a search for lower electronic states, 2 runs (96 to 98 atoms): 49 to 68 s each on 16 vCPUs (AMD EPYC, Intel Xeon).", "rev-vdW-DF2 force constants of an adsorbate by finite differences in our DFT code (98 atoms): 210 s on 16 vCPUs (AMD EPYC)."]}